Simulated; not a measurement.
{"formula": "CsV4S8", "space_group": "C2", "property": "effective masses", "method": {"name": "r²SCAN without spin–orbit coupling or phonons, as the bare bands' conductivity masses, averaged over each edge's carriers at 300 K", "program": "The DFT code and BoltzTraP2 26.3.1", "known_error": "We have no test on magnets, whose masses depend strongly on the functional."}, "notes": ["A carrier's mass is the harmonic mean over directions.", "The distance to the next band is the least at one k-point, among the states within 0.1 eV of the edge.", "A density-of-states mass is that of one band with both spins which would hold as many carriers.", "The moments are held in their order, which a real crystal may have lost at 300 K. Another order, even of nearly the same energy, can halve or double a heavy mass.", "Coordinates of k are in the reciprocal axes of the conventional cell.", "The remaining notes are on the crystal's structure and ground state.", "r²SCAN can choose the wrong magnetic order, or give one to a crystal that really has none."], "caution": "Some of these results are doubtful; see the notes after them.", "structure": {"cell": {"a": 11.599, "b": 6.67, "c": 9.542, "beta": 114.41}, "sites": [["Cs", "2a", 0, 0, 0], ["V", "2b", 0, 0.4563, 0.5], ["V", "2b", 0, 0.9139, 0.5], ["V", "4c", 0.2373, 0.6893, 0.5129], ["S", "4c", 0.0255, 0.6836, 0.3288], ["S", "4c", 0.0374, 0.1851, 0.3545], ["S", "4c", 0.2198, 0.4241, 0.6586], ["S", "4c", 0.2208, 0.9351, 0.6638]], "relaxed_in": "r²SCAN", "starting_structure": "a calculated one from the Alexandria database"}, "values": {"electron_mass_mₑ": 1.5, "electron_masses_by_direction_mₑ": {"along b": 0.62, "along a": 2.6, "normal to the ab plane": 36}, "electron_density_of_states_mass_mₑ": 1.6, "effective_density_of_conduction_states_at_300_K_per_cm3": 5.3e+19, "conduction_bottom_at": "Γ", "distance_to_the_next_conduction_band_of_its_spin_eV": 0.2, "distance_to_the_conduction_bottom_of_the_other_spin_eV": 0.46, "hole_mass_mₑ": 1.0, "hole_masses_by_direction_mₑ": {"along b": 0.41, "at 4° from a": 2.8, "at 4° from the normal to the ab plane": 6.9}, "hole_density_of_states_mass_mₑ": 1.0, "effective_density_of_valence_states_at_300_K_per_cm3": 2.6e+19, "valence_top_at": "zone-boundary point k = (0, 0, 0.5)", "distance_to_the_next_valence_band_of_its_spin_eV": 0.11, "distance_to_the_valence_top_of_the_other_spin_eV": 0.08}, "ground_state": {"method": "r²SCAN", "program": "dft", "energy_above_hull_meV_per_atom": 0, "magnetic_order": "ferromagnetic", "kind_of_order_is_decided_in_this_method": false}, "notes_on_the_results": {"notes": ["The gap of these bands, 0.19 eV, is well under HSE06's, 0.58, but HSE06 can overstate the gaps of such compounds, so either may be the nearer.", "The real crystal may be a metal, without these band edges.", "The remaining notes are on the crystal's structure and ground state.", "The crystal's relaxation began in space group R-3m with 13 atoms in the primitive cell, and didn't keep that symmetry.", "The magnetic order is undecided, since an order that lay near or below parallel spins in rougher runs has no final run on this structure.", "Calculated moments can open a gap as narrow as this crystal's in one that is really a metal, as r²SCAN's do in TaSe₂, though a real gap may also be wider."]}, "run_times": {"this_property": ["r²SCAN single point with band energies, 2 runs (13 atoms, 144 k-points, spin-polarised): 1.9 min (bands at 46 k-points) and 4.8 min (bands at 224 k-points) on 4 vCPUs (Intel Xeon).", "r²SCAN single point with band energies, 4 runs (13 atoms, 144 k-points, spin-polarised): from 76 s (bands at 258 k-points) to 2.4 min (bands at 255 k-points) on 16 vCPUs (Intel Xeon), summing to 7.7 min.", "BoltzTraP2, band interpolation and Boltzmann transport (13 atoms, 11 bands, 755 irreducible k-points): 30 s on 4 vCPUs (Intel Xeon).", "Together these used 2.5 vCPU-hours."]}}